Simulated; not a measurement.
{"formula": "Ag5InTe6", "space_group": "C2/m", "property": "Bader charges", "method": {"name": "r²SCAN+rVV10, with Bader's analysis of the density", "program": "our DFT code", "known_error": "In our tests on over 100 crystals, our DFT code's and VASP's mean charges of an element differed by 0.01 e in the median, and by about 0.3 e at most, in perchlorates, where our DFT code's match a calculation with all the electrons."}, "notes": ["A Bader charge is not an oxidation state: in a salt it's usually smaller, and in an alloy it also counts how the atoms share the space.", "Our own script averages the atoms' charges, and gives any maximum of the density on a bond between two like atoms of a non-metal or metalloid to those atoms.", "Electrons between the atoms, as in an electride, count as an atom's unless the density has a maximum there.", "The values leave out spin–orbit coupling."], "structure": {"cell": {"a": 7.286, "b": 12.351, "c": 7.2, "beta": 110.24}, "sites": [["Ag", "2a", 0, 0, 0], ["Ag", "4g", 0, 0.342, 0], ["Ag", "4h", 0, 0.1713, 0.5], ["In", "2d", 0, 0.5, 0.5], ["Te", "4i", 0.2195, 0, 0.7346], ["Te", "8j", 0.2286, 0.3308, 0.7614]], "relaxed_in": "r²SCAN+rVV10", "starting_structure": "a calculated one from the Alexandria database"}, "values": {"mean_charges_e": {"Ag": 0.19, "In": 0.82, "Te": -0.3}, "mean_basin_volumes_Å3": {"Ag": 19.9, "In": 19.7, "Te": 30.8}}, "ground_state": {"method": "r²SCAN+rVV10", "program": "our DFT code", "energy_above_hull_meV_per_atom": 50, "magnetic_order": "none"}, "run_times": {"this_property": ["Our DFT code, r²SCAN+rVV10 single point with Bader charges (12 atoms, 288 k-points): 20 s on 16 vCPUs (Intel Xeon)."]}}